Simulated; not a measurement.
{"formula": "Ni2TiO4", "space_group": "Fd-3m", "property": "surface energy and band edges", "of": {"face": "(1 1 0)", "termination": "half a plane of NiO2, with NiTiO2 at 1.48 Å beneath it as cut"}, "method": {"name": "r²SCAN+U (U = 2.4 eV on Ni and 1.4 eV on Ti) on a slab", "program": "dft", "known_error": "Magnets with a gap are untested, and on ten faces of other crystals ionisation energies were on average 0.8 eV too low in r²SCAN and 0.4 eV off in HSE06, and up to 1.7 and 1.1 too low. No slab in those tests had a U."}, "notes": ["The slab was started in the crystal's magnetic order, and no other was tried at the face.", "The band edges are the crystal's own, and leave out the face's states in the gap.", "The moments are sizes, for each element's outermost atoms, however deep those lie. Each is within a sphere whose radius is about 0.4 of its atom's shortest bond, so a change in that bond at the face changes the value by that alone.", "The cut leaves half of one plane on each side, and a face that ends in a whole plane can have very different values.", "The cut breaks 16.2 Ni–O (2.07 Å) and 4.1 Ti–O (1.84 Å) bonds per nm², for the two new faces together.", "With a U, the d or f electrons at a face may have several states, and no other was sought.", "The slab is bare and stoichiometric. A learned potential (PET-OMat) chose its cut and starting positions, from which r²SCAN+U relaxed it, with its middle held. A reconstruction may have been missed.", "The remaining notes are on the crystal's structure and ground state.", "In our tests on oxides of divalent Mn or Ni, the gap in r²SCAN with a U was mostly too narrow, by up to 1.8 eV.", "r²SCAN+U can choose the wrong magnetic order, or give one to a crystal that really has none."], "caution": "Some of these results are doubtful; see the notes after them.", "values": {"surface_energy_J_per_m2": 1.69, "ionisation_energy_eV": 6.44, "electron_affinity_eV": 3.53, "gap_at_face_eV": 2.29, "filled_surface_states_above_valence_top_eV": 0.19, "empty_surface_states_below_conduction_bottom_eV": 0.43, "tensile_surface_stress_averaged_over_directions_N_per_m": 1.0, "outer_atoms_move_out_from_slab_middle_A": {"O": -0.29, "Ni": -0.31}, "moment_within_spheres_of_topmost_atoms_μB": {"Ni": 1.62}, "their_moment_within_spheres_in_the_crystal_μB": {"Ni": 1.69}}, "structure": {"origin_choice": 2, "cell": {"a": 8.352}, "sites": [["Ni", "16c", 0, 0, 0], ["Ti", "8b", 0.375, 0.375, 0.375], ["O", "32e", 0.2477, 0.2477, 0.2477]], "relaxed_in": "r²SCAN+U (U = 2.4 eV on Ni and 1.4 eV on Ti)", "starting_structure": "a calculated one from the Alexandria database", "slab": {"atoms": 84, "thickness_A": 17.7, "surface_cell": {"a": 5.91, "b": 8.35, "gamma": 90.0}}}, "ground_state": {"method": "r²SCAN+U", "program": "dft", "energy_above_hull_meV_per_atom": 3, "magnetic_order": "ferromagnetic"}, "notes_on_the_results": {"notes": ["Relaxing forms new Ti–O bonds of 1.94 Å in place of severed ones.", "It moves O atoms by up to 1.4 Å, so the values are of a face that has rearranged, and may no longer end as it was cut.", "A calculation of the band edges in HSE06 failed, since the slab's spins changed in one of its runs.", "Another cut of this face gives 1.7 J/m².", "The remaining notes are on the crystal's structure and ground state.", "The gap depends on the magnetic order: on the k-points of the final runs in r²SCAN+U, an order with opposed spins at +0.7 meV per Ni has a gap about 0.3 eV wider than the given order's."]}, "run_times": {"this_property": ["The learned potential PET-OMat, first guess at the structure, which DFT may not use (14 atoms): 7 s on 4 vCPUs (Intel Xeon).", "The learned potential PET-OMat, screening and relaxations of candidate slabs, 4 runs: from 98 s (at most 96 atoms, 1 face) to 5.3 min (at most 96 atoms, 7 faces) on 16 vCPUs, summing to 13 min.", "r²SCAN+U relaxation in a fixed cell, 8 runs (spin-polarised, cell with vacuum): from 45 s (42 atoms, 9 k-points, 6 steps) to 5.5 min (140 atoms, 6 k-points, 5 steps) on 16 vCPUs (AMD EPYC), summing to 19 min.", "r²SCAN+U single point, 12 runs (spin-polarised, cell with vacuum): from 26 s (42 atoms, 9 k-points) to 5.4 min (140 atoms, 8 k-points) on 16 vCPUs (AMD EPYC), summing to 21 min.", "r²SCAN+U single point, 3 runs (spin-polarised): from 12 s (14 atoms, 108 k-points) to 20 s (28 atoms, 40 k-points) on 4 vCPUs (AMD EPYC), summing to 51 s.", "r²SCAN+U single point with band energies, 4 runs (spin-polarised, cell with vacuum): from 4.1 min (70 atoms, 16 k-points, bands at 28 k-points) to 12 min (140 atoms, 8 k-points, bands at 18 k-points) on 16 vCPUs (AMD EPYC), summing to 26 min.", "r²SCAN+U single point with band energies (14 atoms, 4×4×4 k-mesh, bands at 1 k-point, spin-polarised): 8 s on 4 vCPUs (AMD EPYC).", "HSE06 single point (14 atoms, 4×4×4 k-mesh, spin-polarised): 14 s on 16 vCPUs (AMD EPYC).", "HSE06 single point, 3 runs (spin-polarised, cell with vacuum): from 34 min (42 atoms, 9 k-points) to 2.0 h (56 atoms, 6 k-points) on 16 vCPUs (AMD EPYC), summing to 4.1 h.", "HSE06 single point, unfinished (84 atoms, 6 k-points, spin-polarised, cell with vacuum): 5.0 h on 32 vCPUs (AMD EPYC).", "Together these used 246 vCPU-hours.", "These runs were for 4 cuts of its faces together."]}}